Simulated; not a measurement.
{"formula": "La3Zn2Ge2", "space_group": "Immm", "property": "electron–phonon coupling and superconductivity", "method": {"name": "An attempt at harmonic phonons and their coupling to the electrons by linear response in r²SCAN, without spin–orbit coupling, and then at the isotropic Eliashberg equations, with an assumed μ* of 0.13, the conventional value (arXiv:cond-mat/9604124), which we take at the phonons' root mean square energy", "program": "dft", "known_error": "In our tests on 39 superconductors it gave 0.3 to 5.5 times the measured transition temperature, and typically 1.3 times, on 20 its λ was typically 1.5 times the value inferred from experiment, and a few metals that hardly superconduct, or don't, got transitions of up to 12 K."}, "caution": "Some of these results are doubtful; see the notes after them.", "values": {"electron_phonon_coupling_lambda": null, "superconducting_temperature_K": null}, "structure": {"cell": {"a": 4.229, "b": 4.463, "c": 18.922}, "sites": [["La", "2a", 0, 0, 0], ["La", "4j", 0.5, 0, 0.1861], ["Zn", "4i", 0, 0, 0.4357], ["Ge", "4j", 0.5, 0, 0.3601]], "relaxed_in": "r²SCAN", "starting_structure": "a calculated one from the Alexandria database"}, "ground_state": {"method": "r²SCAN", "program": "dft", "energy_above_hull_meV_per_atom": 8, "magnetic_order": "antiferromagnetic"}, "notes_on_the_results": {"notes": ["No value is given. The ground state has moments, which a run in PBEsol didn't keep, and this calculation is of the crystal without them.", "The run's numbers follow all the same. They may be far off.", "The DFT code relaxed the crystal again in r²SCAN, where its volume is 0.1% smaller. Linear response gave its harmonic phonons and their coupling to the electrons, on a mesh that stands for a supercell 13 Å wide. The electrons' smearing of 0.4 eV, with which the phonons were calculated, can hide a weak charge-density wave. For the sums over the Fermi surface, the phonons and their coupling were interpolated onto a much denser mesh.", "Coupling: λ = 0.31, with 0.39 states per eV per atom at r²SCAN's Fermi level. The density of states is averaged over much less than 0.1 eV, and a mean over that range differs from it. The phonons that couple have a logarithmic mean of 10.2 meV and a root mean square of 11.5 meV, so λ⟨ω²⟩ = 41 meV². That product goes inversely as the mass of the atoms that move, so it weighs light atoms most, and compares the strength of scattering only between crystals of like masses. The highest phonon is 28.5 meV.", "Phonons under 10.0 meV give half of λ. By wavevector, the 38% of the zone that couples most strongly gives half. The three lowest of the 21 branches give 27%. By the atoms that move, La gives 0.18, Zn gives 0.07 and Ge gives 0.06.", "Transition: the isotropic Eliashberg equations give none down to 0.1 K with an assumed repulsion of μ* = 0.13, or even 0.10.", "The coupling makes the electrons 1 + λ = 1.31 times as heavy, and with that their heat capacity over the temperature is γ = 8.48 mJ/(mol K²) per formula unit. The bands alone give a plasma energy of E = 2.0 eV and a Fermi speed of v = 0.32 × 10⁶ m/s, in the mean over directions. With no isotropic transition, no gap, penetration depth or coherence length is given.", "With an eighth of the points on the mesh for the Fermi surface, λ comes out within 1%. The density of states on the mesh for the Fermi surface is 5% below the converged one, so λ is probably about as much too low. The figure that is given for the states at the Fermi level is the converged one, and not the mesh's. The phonons' own mesh wasn't refined. The phonons were calculated directly at none of the wavevectors that would double the primitive cell, so an instability there could be missed.", "The remaining notes are on the crystal's structure and ground state.", "Only some starts reach its moments, and DFT often gives such a metal moments that the real one lacks, so this one's may not be real."]}, "run_times": {"this_property": ["r²SCAN single point, 2 runs (7 atoms): 9 s (64 k-points) and 31 s (512 k-points) on 4 vCPUs (Intel Xeon).", "r²SCAN relaxation (7 atoms, 200 k-points, 5 steps): 32 s on 4 vCPUs (Intel Xeon).", "r²SCAN DFPT electron–phonon coupling with its ground state, Boltzmann resistivity and Eliashberg equations (7 atoms, 243 k-points, 9-point q-mesh, 4,608-point fine k- and q-mesh): 36 min on 60 vCPUs (Intel Xeon).", "Together these used 36 vCPU-hours."]}}